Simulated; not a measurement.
{"formula": "CrB4", "space_group": "Pnnm", "property": "Seebeck coefficient against doping and temperature", "of": {"carriers": "electrons"}, "method": {"name": "Boltzmann equation at a constant relaxation time, on r²SCAN's bands with spin–orbit coupling", "program": "The DFT code and BoltzTraP2 26.3.1", "known_error": "In our tests on six undoped semimetals at 300 K, it had the wrong sign in four, and missed the measured coefficients by 9 to 177 μV/K. Our only test on a doped crystal whose bands overlap by over 0.1 eV in r²SCAN was Cu₃SbSe₄, which is really a semiconductor, and there it missed measured coefficients by up to 340 μV/K."}, "notes": ["BoltzTraP2 interpolated the bands from 624 k-points that symmetry leaves distinct, and misses further points near the edges by about 12 meV.", "Each mass is that of one parabolic band with as many electrons and the same conductivity or Seebeck coefficient. Those are of the electrons alone, and count the undoped crystal's own among them.", "The values without an axis are for grains of all orientations side by side.", "While one sign of carrier conducts, the coefficient depends on how the relaxation time changes with energy, and not on its length. The second set of values has scattering in proportion to the density of states, which in doped crystals missed measurements by more, nearly always falling short, and sometimes had the wrong sign. Among undoped semimetals it had the measured sign in CoSi, NbP, NbAs and TaAs, but on r²SCAN's bands not in Fe₂VAl.", "Doping only moves the Fermi level in the static crystal's bands, which is crude at 10²¹ per cm³. Phonon drag and polarons are left out, and whether the crystal can be so doped or so heated isn't calculated."], "caution": "Some of these results are doubtful; see the notes after them.", "structure": {"cell": {"a": 4.705, "b": 5.445, "c": 2.846}, "sites": [["Cr", "2a", 0, 0, 0], ["B", "4g", 0.1633, 0.3683, 0], ["B", "4g", 0.2256, 0.6804, 0]], "relaxed_in": "r²SCAN", "starting_structure": "a calculated one from the Materials Project"}, "values": {"seebeck_coefficient_microvolt_per_K": null}, "ground_state": {"method": "r²SCAN", "program": "dft", "energy_above_hull_meV_per_atom": 0, "magnetic_order": "none"}, "notes_on_the_results": {"notes": ["The interpolation misses further points near the edges by about 12 meV, which is more than our check allows. So the figures are only a guide, and aren't counted as this crystal's values.", "The undoped crystal's own electrons and holes change the coefficient by 10 μV/K or more up to 10²¹ per cm³ at 300 K, up to 10²¹ at 600 K and up to 10²¹ at 900 K, and the second set's often at heavier doping and lower temperature too. Those values hang on the overlap, and on giving electrons and holes the same relaxation time. r²SCAN can close a real gap.", "The bands have an overlap of 0.51 eV, against an overlap of 0.52 eV without spin–orbit coupling. A narrow gap or an overlap can change much with the method, and these results with it.", "Within 0.3 eV of their bottom, the conduction bands have minima at a point near k = (0.17, 0, 0) (2 valleys). Here k is in the reciprocal axes of the conventional cell. Valleys with a barrier of under 15 meV between them count as one.", "If the real crystal has a gap, even HSE06 may leave it too narrow or closed, since the structure was relaxed without one, which can move the bonds that set it.", "The undoped values hang on the overlap, and the coefficient above all on the assumption that electrons and holes have the same relaxation time.", "The highest power factor is sought among the dopings of 10¹⁷ to 10²¹ per cm³ that give the coefficient the carriers' own sign, and leave the Fermi level within 0.5 eV of the overlap. At 300, 600 and 900 K it is still rising at one of those limits. At 300, 600 and 900 K its coefficient is under 100 μV/K in size, so the carriers' own conduction of heat would leave a poor thermoelectric."]}, "run_times": {"this_property": ["r²SCAN+SOC single point with band energies, 3 runs (10 atoms, 720 k-points): from 29 s (bands at 105 k-points) to 45 s (bands at 292 k-points) on 16 vCPUs, summing to 1.8 min.", "BoltzTraP2, band interpolation and Boltzmann transport (10 atoms, 6 bands, 624 irreducible k-points): 9 s on 4 vCPUs (Intel Xeon).", "BoltzTraP2, band interpolation and search for valleys (10 atoms, 6 bands, 624 irreducible k-points): 6 s on 4 vCPUs (Intel Xeon).", "Together these used 30 vCPU-minutes."]}}